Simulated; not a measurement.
{"formula": "Sr(OH)2·H2O", "space_group": "Pmc2_1", "property": "Seebeck coefficient against doping and temperature", "of": {"carriers": "electrons"}, "method": {"name": "Boltzmann equation at a constant relaxation time, on HSE06's bands with spin–orbit coupling, as our own script fitted them to its levels and r²SCAN's", "program": "The DFT code and BoltzTraP2 26.3.1", "known_error": "In our only tests with gaps over 1 eV in r²SCAN, on three oxides and TiCoSb, whose gaps reach 2.2 eV, it fell short of all 14 measured coefficients, typically by a third."}, "notes": ["BoltzTraP2 interpolated the bands from 142 k-points that symmetry leaves distinct, and misses further points near the edges by about 1 meV.", "Each mass is that of one parabolic band with as many electrons and the same conductivity or Seebeck coefficient.", "The values without an axis are for grains of all orientations side by side.", "While one sign of carrier conducts, the coefficient depends on how the relaxation time changes with energy, and not on its length. The second set of values has scattering in proportion to the density of states, which in doped crystals missed measurements by more, nearly always falling short, and sometimes had the wrong sign.", "The highest power factor is sought among the dopings of 10¹⁷ to 10²¹ per cm³ that give the coefficient the carriers' own sign, and leave the Fermi level within 0.5 eV of the gap.", "Doping only moves the Fermi level in the static crystal's bands, which is crude at 10²¹ per cm³. Phonon drag and polarons are left out, and whether the crystal can be so doped or so heated isn't calculated.", "The remaining notes are on the crystal's structure and ground state.", "The gap in r²SCAN+rVV10 is typically 20 to 30% too narrow, by our tests."], "caution": "Some of these results are doubtful; see the notes after them.", "structure": {"cell": {"a": 3.646, "b": 6.117, "c": 6.578}, "sites": [["Sr", "2a", 0, 0.1317, 0], ["O", "2a", 0, 0.2837, 0.3767], ["O", "2b", 0.5, 0.0632, 0.7162], ["O", "2b", 0.5, 0.4426, 0.011], ["H", "2b", 0.5, 0.2029, 0.648], ["H", "2b", 0.5, 0.4696, 0.1556], ["H", "4c", 0.2091, 0.3766, 0.4245]], "relaxed_in": "r²SCAN+rVV10", "starting_structure": "a calculated one from the Materials Project"}, "values": {"net_doping_per_cm3": [1e+18, 1e+19, 1e+20, 1e+21], "seebeck_coefficient_microvolt_per_K": {"300 K": [-402, -212, -68, null], "600 K": [-492, -297, -123, null], "900 K": [-546, -349, -166, null]}, "seebeck_coefficient_with_scattering_by_density_of_states_microvolt_per_K": {"300 K": [-352, -168, -43, null], "600 K": [-443, -250, -86, null], "900 K": [-496, -300, -122, null]}, "seebeck_coefficient_by_axis_microvolt_per_K": {"a": {"300 K": [-402, -212, -68, null], "600 K": [-492, -297, -123, null], "900 K": [-546, -349, -165, null]}, "b": {"300 K": [-402, -211, -67, null], "600 K": [-492, -296, -122, null], "900 K": [-545, -348, -164, null]}, "c": {"300 K": [-402, -212, -68, null], "600 K": [-493, -298, -124, null], "900 K": [-548, -351, -167, null]}}, "conductivity_over_relaxation_time_1e18_per_ohm_m_s": {"300 K": [0.056, 0.56, 5.4, null], "600 K": [0.055, 0.55, 5.3, null], "900 K": [0.053, 0.53, 5.2, null]}, "conductivity_over_relaxation_time_by_axis_1e18_per_ohm_m_s": {"a": {"300 K": [0.053, 0.53, 5.1, null], "600 K": [0.052, 0.52, 5.0, null], "900 K": [0.05, 0.5, 4.9, null]}, "b": {"300 K": [0.054, 0.54, 5.1, null], "600 K": [0.052, 0.52, 5.0, null], "900 K": [0.051, 0.5, 4.9, null]}, "c": {"300 K": [0.062, 0.61, 5.9, null], "600 K": [0.06, 0.6, 5.9, null], "900 K": [0.059, 0.59, 5.8, null]}}, "fermi_level_above_the_conduction_band_bottom_eV": {"300 K": [-0.06, 0.01, 0.15, null], "600 K": [-0.17, -0.04, 0.14, null], "900 K": [-0.3, -0.12, 0.11, null]}, "conductivity_mass_in_electron_masses": {"300 K": [0.5, 0.5, 0.52, null], "600 K": [0.51, 0.52, 0.53, null], "900 K": [0.53, 0.53, 0.54, null]}, "seebeck_mass_in_electron_masses": {"300 K": [0.49, 0.49, 0.5, null], "600 K": [0.5, 0.5, 0.5, null], "900 K": [0.5, 0.5, 0.51, null]}, "highest_power_factor_over_relaxation_time_1e10_W_per_m_K2_s": {"300 K": 2.9, "600 K": 8.1, "900 K": 15}, "doping_at_that_power_factor_per_cm3": {"300 K": 3e+19, "600 K": 8e+19, "900 K": 2e+20}, "seebeck_coefficient_at_that_power_factor_microvolt_per_K": {"300 K": -129, "600 K": -136, "900 K": -134}, "gap_of_these_bands_eV": 6.33}, "ground_state": {"method": "r²SCAN+rVV10", "program": "dft", "energy_above_hull_meV_per_atom": 0, "magnetic_order": "none"}, "notes_on_the_results": {"notes": ["The bands are r²SCAN's, corrected by a fit to HSE06's own levels at 55 k-points. Near the edges the fit misses a point that is left out of it by about 1 meV, on average.", "The bands have a gap of 6.33 eV, against a gap of 5.10 eV in r²SCAN with spin–orbit coupling.", "Within 0.3 eV of their bottom, the conduction bands have minima at Γ (one valley).", "A null Seebeck coefficient at one doping is where the Fermi level would lie over 0.5 eV beyond the gap, which wasn't calculated.", "The remaining notes are on the crystal's structure and ground state.", "Learned potentials relaxed some other structures of this formula and put them higher, and DFT didn't calculate them, so one may still be lower."]}, "run_times": {"this_property": ["r²SCAN single point, 2 runs (16 atoms): 5 s (60 k-points) and 10 s (240 k-points) on 4 vCPUs (AMD EPYC).", "r²SCAN single point with band energies (16 atoms, 60 k-points, bands at 102 k-points): 7 s on 16 vCPUs (AMD EPYC).", "r²SCAN single point with band energies (16 atoms, 60 k-points, bands at 15 k-points): 5 s on 4 vCPUs (AMD EPYC).", "r²SCAN+SOC single point with band energies, 4 runs (16 atoms, 60 k-points): from 7 s (bands at 12 k-points) to 15 s (bands at 83 k-points) on 16 vCPUs (AMD EPYC), summing to 45 s.", "Gaussian-process model of a hybrid's correction to the bands, 3 runs: 1 to 2 s each on 4 vCPUs (AMD EPYC), summing to 5 s.", "HSE06+SOC single point with band energies, 2 runs (16 atoms, 45 k-points, light settings): 46 s (bands at 19 k-points) and 69 s (bands at 24 k-points) on 16 vCPUs (AMD EPYC).", "BoltzTraP2, band interpolation and Boltzmann transport (16 atoms, 18 bands, 142 irreducible k-points): 8 s on 4 vCPUs (AMD EPYC).", "BoltzTraP2, band interpolation and search for valleys (16 atoms, 18 bands, 142 irreducible k-points): 4 s on 4 vCPUs (AMD EPYC).", "Together these used 47 vCPU-minutes."]}}